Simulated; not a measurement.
{"formula": "NdCoSi3", "space_group": "I4mm", "property": "shifts of the vibrations at Γ with pressure", "method": {"name": "harmonic modes at Γ, from force constants by perturbation theory in r²SCAN, in cells with 2% less and more volume, with the shape and atoms relaxed", "program": "Our DFT code, with our own scripts for the modes and their slopes", "known_error": "In our only test on a metal, Sb, the slope was nearly twice the measured one, while in 14 insulators without moments, half of 62 measured slopes, all under 10 cm⁻¹ per GPa, were met within 0.4."}, "notes": ["A Grüneisen parameter is −d ln ν/d ln V, and a slope is that times the frequency over the bulk modulus, both at zero pressure and 0 K.", "In our tests, two codes' Grüneisen parameters differed by up to 0.15 for lines above 170 cm⁻¹, and mostly by up to 0.4 for those from 90 to 150, and none under 90 was compared. For a line near 90 cm⁻¹ that pressure softens fast, they were −5.9 and −4.4.", "In our tests on 20 non-magnetic metals in r²SCAN, 1.5 times the k-points along each axis changed the highest line's Grüneisen parameter by 3% or less in 18, and by 10 and 14% in the other two.", "The k-points can move a metal's low modes far: in our tests a denser mesh raised one by half in one metal, and made a large imaginary one real in another.", "Our tests of these vibrations against measurement had no crystal with a partly filled 4f shell in the core.", "The remaining notes are on the crystal's structure and ground state.", "Nd is calculated as trivalent, with its 4f electrons held in the core, so their moment and levels are left out. Its PAW file is pslibrary's, regenerated with an added f projector that was set by agreement with VASP."], "caution": "Some of these results are doubtful; see the notes after them.", "structure": {"cell": {"a": 4.117, "c": 9.574}, "sites": [["Nd", "2a", 0, 0, 0], ["Co", "2a", 0, 0, 0.3427], ["Si", "2a", 0, 0, 0.5776], ["Si", "4b", 0, 0.5, 0.2436]], "relaxed_in": "r²SCAN", "starting_structure": "a calculated one from the Materials Project"}, "values": {"highest_mode_slope_cm-1_per_GPa": 5.0, "highest_mode_gruneisen_parameter": 1.66, "least_gruneisen_parameter_of_modes_from_50_cm-1": 1.37, "modes": [{"frequency_cm-1": 141, "symmetry": "E", "allowed_in": "Raman and infrared", "gruneisen_parameter": 2.2, "slope_cm-1_per_GPa": 2.4, "kinetic_energy_and_motion": "Nd 43%, Si 30%, Co 27%"}, {"frequency_cm-1": 158, "symmetry": "A1", "allowed_in": "Raman and infrared", "gruneisen_parameter": 1.7, "slope_cm-1_per_GPa": 2.1, "kinetic_energy_and_motion": "Nd 47%, Co 32%, Si 21%"}, {"frequency_cm-1": 170, "symmetry": "E", "allowed_in": "Raman and infrared", "gruneisen_parameter": 1.84, "slope_cm-1_per_GPa": 2.5, "kinetic_energy_and_motion": "Si 78%, Co 22%"}, {"frequency_cm-1": 288, "symmetry": "E", "allowed_in": "Raman and infrared", "gruneisen_parameter": 1.57, "slope_cm-1_per_GPa": 3.6, "kinetic_energy_and_motion": "Si 93%"}, {"frequency_cm-1": 292, "symmetry": "B1", "allowed_in": "Raman", "gruneisen_parameter": 1.44, "slope_cm-1_per_GPa": 3.4, "kinetic_energy_and_motion": "Si 100%"}, {"frequency_cm-1": 345, "symmetry": "A1", "allowed_in": "Raman and infrared", "gruneisen_parameter": 1.37, "slope_cm-1_per_GPa": 3.8, "kinetic_energy_and_motion": "Si 54%, Co 44%; stretches Co–Si"}, {"frequency_cm-1": 369, "symmetry": "A1", "allowed_in": "Raman and infrared", "gruneisen_parameter": 1.8, "slope_cm-1_per_GPa": 5.3, "kinetic_energy_and_motion": "Si 95%; stretches Co–Si"}, {"frequency_cm-1": 376, "symmetry": "E", "allowed_in": "Raman and infrared", "gruneisen_parameter": 1.66, "slope_cm-1_per_GPa": 5.0, "kinetic_energy_and_motion": "Si 70%, Co 30%; stretches Co–Si"}], "bulk_modulus_GPa": 126, "percent_change_of_axes_for_1_percent_of_volume": {"a": 0.35, "c": 0.29}}, "ground_state": {"method": "r²SCAN", "program": "our DFT code", "energy_above_hull_meV_per_atom": 0, "magnetic_order_without_4f_moments": "none"}, "notes_on_the_results": {"notes": ["If it's really a metal, free electrons largely hide the infrared lines.", "A separate calculation of its harmonic spectrum, by frozen waves, found no imaginary mode at its own wavevectors."]}, "run_times": {"this_property": ["Our DFT code, r²SCAN relaxation in a fixed cell, 5 runs (5 atoms, 1,152 k-points): from 28 s (2 steps) to 39 s (4 steps) on 4 vCPUs (Intel Xeon), summing to 2.7 min.", "Our DFT code, r²SCAN DFPT Γ-point phonons with their ground state, 3 runs (5 atoms, 1,152 k-points): 4.4 to 5.2 min each on 16 vCPUs (Intel Xeon), summing to 15 min.", "Together these used 4.1 vCPU-hours."]}}